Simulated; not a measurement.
{"formula": "Ba5Ta4O15", "space_group": "P-3m1", "property": "point defect", "of": {"defect": "interstitial Ba"}, "method": {"name": "HSE06 supercell at one k-point, with the atoms held where r²SCAN left them after a search in PBEsol, and corrected for its size", "program": "VASP 6.6.1, with our DFT code for the band gap and the permittivities, and pydefect 0.10.1 for the correction", "known_error": "This sort of defect wasn't checked systematically, but donors' levels deeper than 0.1 eV were 0.3 eV from measured ones on average, and anion vacancies' 0.5 eV."}, "notes": ["Charges from +2 to 0 were calculated, in a supercell of 72 atoms whose images lie 10.0 Å apart. There, at one mean-value k-point, away from Γ, VASP relaxed seven defect structures with PBEsol, and then, with r²SCAN, the best at each charge that the defect held. A relaxation stops, often at its first step in the second functional, once it is predicted to gain under 4 meV more in the first or 8 meV in the second, and that gain is counted. One that runs out of steps may have up to 50 meV left. The size correction (after Kumagai and Oba) uses a static permittivity of 19 to 49 by axis.", "Only its likeliest places were calculated, so a lower one may have been missed. Only the nearest neighbours are listed, so longer bonds may be left out.", "The remaining notes are on the crystal's structure and ground state.", "In a wide-gap oxide of Ti, V, Nb, Ta, Mo or W, the gap in r²SCAN is typically 0 to 15% below the measured edge of absorption, by our tests.", "With spin–orbit coupling a gap in r²SCAN is usually too narrow, so it needn't be nearer the real one than the gap without."], "caution": "Some of these results are doubtful; see the notes after them.", "values": {"host_band_gap_eV": 4.53, "stable_charges": null, "transition_levels": [{"charges": "+2/+1", "above_valence_band_eV": 4.49, "below_conduction_band_eV": 0.04, "kind": "shallow donor"}, {"charges": "+1/0", "above_valence_band_eV": 4.52, "below_conduction_band_eV": 0.01, "kind": "shallow donor"}]}, "structure": {"cell": {"a": 5.8, "c": 11.85}, "sites": [["Ba", "1a", 0, 0, 0], ["Ba", "2d", "1/3", "2/3", 0.2114], ["Ba", "2d", "1/3", "2/3", 0.5681], ["Ta", "2c", 0, 0, 0.3137], ["Ta", "2d", "1/3", "2/3", 0.8962], ["O", "3e", 0.5, 0, 0], ["O", "6i", 0.1633, 0.8367, 0.3859], ["O", "6i", 0.1689, 0.8311, 0.8093]], "relaxed_in": "r²SCAN", "starting_structure": "a measured one from the Crystallography Open Database"}, "ground_state": {"method": "r²SCAN", "program": "our DFT code", "energy_above_hull_meV_per_atom": 0, "magnetic_order": "none"}, "notes_on_the_results": {"notes": ["VASP then ran HSE06 on two of the defect's structures and on the perfect cell, with the atoms held. Those are the states that were stable in r²SCAN or might become so, and the hybrid hasn't tested any other charge. The valence-band top is the perfect cell's highest level, moved by r²SCAN's step from its k-point to the true top, and the gap of 4.5 eV is HSE06's by our DFT code. These values leave out spin–orbit coupling, which narrows the ground state's gap by 0.11 eV.", "The study in r²SCAN has these doubts. A separate search, for the crystal's doping limits, found this defect lower, with a formation energy at the valence-band top of −2.80 eV at a charge of +3. So which charges are stable isn't settled, nor is any level or energy that this undercuts. The hybrid ran only on its structures, so a level beside a charge of +3 isn't settled here either.", "As the Fermi level rises through the gap, the defect's charge seems to go from +2 to +1, then 0. (+2/+1) is shallow: no deeper state of its electron was found, and a hydrogen-like model with a calculated band mass of 0.93 free-electron masses binds it by roughly 0.04 eV. (+1/0) is shallow: no deeper state of its electron was found, and a hydrogen-like model with a calculated band mass of 0.93 free-electron masses binds it by roughly 0.01 eV. No negative state was found to be stable in the gap.", "Counting from the valence-band top, the study from r²SCAN's energies, in the same gap, has (+2/+1) shallow, about 0.04 eV from the conduction-band bottom by a hydrogen-like model; (+1/0) shallow, about 0.01 eV from the conduction-band bottom by a hydrogen-like model.", "At a charge of +2, it has 6 O at 2.37 to 2.75 Å, and 2 Ba atoms have moved 0.9 Å away from it.", "In HSE06 some of the charge is in a band at a charge of +1, so that state is left out.", "No run was made at a negative charge, since the search stops where PBEsol shows no level of the defect's own for more electrons, so such a state isn't ruled out.", "These further numbers aren't settled. A state at a charge of +1 isn't counted, since some of the charge is in a band. If it is counted, then by HSE06's own states, at +2 and +1, (+2/+1) lies 0.14 eV below the conduction-band bottom. The energy of so spread an electron depends on the cell. At its one k-point, the perfect crystal's lowest empty level lies 0.07 eV above the conduction-band bottom, and the electron gains up to 0.13 eV by exchange with itself.", "A shallow level's depth isn't the hybrid's own, since the model takes its mass and permittivity from the study in r²SCAN. In the study in r²SCAN, one electron traps itself in the perfect crystal by perhaps 0.23 eV, which is more than a shallow level here binds it. So it may trap itself beside the defect too, and that level be deeper. In such a compound of Ta, HSE06's gap may be too wide as well as too narrow, and the levels' depths err with it."]}, "run_times": {"this_property": ["Our DFT code, HSE06 single point with band energies (24 atoms, 36 k-points, bands at 1 k-point): 71 s on 16 vCPUs (AMD EPYC).", "Our DFT code, r²SCAN single point with band energies (24 atoms, 75 k-points, bands at 4 k-points): 15 s on 4 vCPUs (AMD EPYC).", "Our DFT code, r²SCAN DFPT Γ-point phonons, permittivity and Born charges with their ground state (24 atoms, 36 k-points, further k-points of its own for the field's response): 56 s on 16 vCPUs (AMD EPYC).", "pydefect, finite-size charge corrections, 11 runs: 2 to 4 s each on 4 vCPUs, summing to 27 s.", "Its runs, timed or not, include those on the perfect crystal, and the semilocal search for the defect's structures."]}}